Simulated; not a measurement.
{"formula": "Ag5BiF8", "space_group": "I-4m2", "property": "spin–orbit splittings at the band edges", "method": {"name": "r²SCAN with spin–orbit coupling", "program": "dft", "known_error": "In our tests on 11 semiconductors with no atom heavier than tellurium, r²SCAN's split-off energies were typically 5% under the measured ones (in Carrier and Wei, arXiv:cond-mat/0403409), while its gaps are usually too narrow, and its spin splittings have had only one test against measurement (Sakano et al., arXiv:1205.3005)."}, "notes": ["The bands, and so the gap, were made self-consistent with spin–orbit coupling, with no atom moved.", "Coordinates of k are in the reciprocal axes of the conventional cell.", "The remaining notes are on the crystal's structure and ground state.", "r²SCAN puts Cu's and Ag's filled d levels too high, so such a compound's gap is typically 1 to 2 eV too narrow, and can close."], "caution": "Some of these results are doubtful; see the notes after them.", "structure": {"cell": {"a": 7.478, "c": 7.419}, "sites": [["Ag", "2a", 0, 0, 0], ["Ag", "8i", 0.249, 0, 0.328], ["Bi", "2c", 0, 0.5, 0.25], ["F", "8i", 0.2051, 0, 0.6539], ["F", "8i", 0.3168, 0, 0.0143]], "relaxed_in": "r²SCAN", "starting_structure": "a calculated one from the Alexandria database"}, "values": {"r²SCAN_gap_without_the_coupling_eV": 1.84, "r²SCAN_gap_with_the_coupling_eV": 1.79, "valence_top_at": "near k = (0.83, 0, 0.06)", "conduction_bottom_at": "near k = (0, 0, 0.17)", "valence_spin_splitting_meV": 25, "valence_spin_splitting_coefficient_α_eV_Å": 0.09, "conduction_spin_splitting_meV": 0}, "ground_state": {"method": "r²SCAN", "program": "dft", "energy_above_hull_meV_per_atom": 7, "magnetic_order": "none"}, "notes_on_the_results": {"notes": ["r²SCAN's gap with the coupling, 1.79 eV, is well under HSE06's with spin–orbit coupling, 3.01, which can make the spin splittings many times too large.", "Without the coupling, neither edge is a threefold level that lies clear of the other bands, so no split-off energy is given.", "Spins at the valence edge: the band's two branches lie 25 meV apart. The edge lies 0.148 Å⁻¹ from the zone-boundary point k = (1, 0, 0), where time reversal makes them meet, and 8.5 meV higher than the band there. Near that point they part by 2αk, with a linear coefficient α of 0.09 eV Å across [0 0 1] and next to nothing along it. The spins turn the opposite way to k as k goes round the point, in Dresselhaus's pattern. Their component along any one axis makes up at most 50% of their squared length, with each direction of k weighted by its splitting squared. Rashba's pattern makes up 0% of the spins' squared length, with the same weights.", "Spins at the conduction edge: the band's two branches lie within 1 meV of each other. The edge lies 0.141 Å⁻¹ from Γ, where time reversal makes them meet, and 6.0 meV lower than the band there. That is more than the splitting, so the edge has been moved by something else, and no linear coefficient describes it.", "The remaining notes are on the crystal's structure and ground state.", "Another structure of this formula, one built by analogy with a form of TlAg₅F₈, in space group I-4, lies 6 meV per atom below the crystal."]}, "run_times": {"this_property": ["r²SCAN+SOC single point with band energies (14 atoms, 45 k-points, with a search for the band edges over many further k-points): 52 s on 16 vCPUs (AMD EPYC)."]}}